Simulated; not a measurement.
{"formula": "TlMnInBr6", "space_group": "P-31c", "property": "altermagnetism and spin splitting", "method": {"name": "r²SCAN+U+rVV10 (U = 1.7 eV on Mn)", "program": "dft", "known_error": "Its classing of a given order agreed with a second analysis for all 137 antiferromagnets in our tests, so it is as sure as the calculated order and structure."}, "notes": ["These values belong to the calculated collinear order, which may well not be the real one, and another order would have others.", "The values leave out spin–orbit coupling.", "The remaining notes are on the crystal's structure and ground state.", "In our tests on five chlorides and bromides, the gap in r²SCAN with a U was up to 1.5 eV too narrow.", "r²SCAN+U+rVV10 can choose the wrong magnetic order, or give one to a crystal that really has none."], "structure": {"cell": {"a": 6.947, "c": 14.13}, "sites": [["Tl", "2b", 0, 0, 0], ["Mn", "2c", "1/3", "2/3", 0.25], ["In", "2d", "2/3", "1/3", 0.25], ["Br", "12i", -0.0002, 0.3711, 0.1399]], "relaxed_in": "r²SCAN+U+rVV10 (U = 1.7 eV on Mn)", "starting_structure": "a calculated one from the Alexandria database"}, "values": {"is_altermagnet": false, "largest_spin_moment_within_a_sphere_μB": 4.56}, "ground_state": {"method": "r²SCAN+U+rVV10", "program": "dft", "energy_above_hull_meV_per_atom": 31, "magnetic_order": "antiferromagnetic"}, "notes_on_the_results": {"notes": ["In the calculated order, spins are opposed in 2/3 of the Mn–Mn pairs at 6.95 Å and in 1/3 at 8.12 Å. The real crystal's pattern can be another.", "It isn't an altermagnet, since a translation takes one spin's atoms to the other's, which makes the two spins' bands the same at every k-point. None of the orders that were searched is one."]}}